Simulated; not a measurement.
{"property": "core-level binding energies and their shifts (XPS)", "surface": "Ge(100)-(2×1), with one H on each dimer atom", "species": "What this step leaves on the surface.", "step": "Ligand exchange on a hydrogen-ended face, on Ge(100)-(2×1), with one H on each dimer atom: Hf(NMe₂)₄ binds at Ge–H and loses NMe₂ as HNMe₂", "equation": "Ge–H* + Hf(NMe₂)₄ → Ge–Hf(NMe₂)₃* + HNMe₂", "notation": "A star marks what is bound to the surface. NMe₂ is dimethylamido.", "molecules": ["Hf(NMe₂)₄, tetrakis(dimethylamido)hafnium (TDMAH)", "HNMe₂, dimethylamine"], "structure_from": "r²SCAN+rVV10 in our DFT code relaxed it, after a search with a learned potential. In that functional the step's energy is -0.49 eV, where a negative one is downhill. That doesn't show that the step occurs, and the product may have lower forms.", "series": ["Core levels after a step on several surfaces: Hf(NMe₂)₄ binds at X–H and loses NMe₂ as HNMe₂, changing the surface", "Core levels after a step on Ge(100)-(2×1), with one H on each dimer atom: M(NMe₂)₄ binds at Ge–H and loses NMe₂ as HNMe₂, changing the central atom M", "Core levels after a step on Ge(100)-(2×1), with one H on each dimer atom: HfL₄ binds at Ge–H and loses L as HL, changing the ligand L"], "slab": "The slab was cut from the bulk crystal, with 7 atomic layers and an H-capped back. The lowest 2 layers and their H are held. Here its cell has 56 Ge, 41 H, Hf, 6 C and 3 N in all, on 1.28 nm², which makes 0.78 of the added species per nm².", "definition": "A binding energy is the energy that takes one electron out of that atom's core shell, with the other electrons relaxed and the nuclei held, as in the main line of an X-ray photoelectron spectrum (XPS). It counts from the clean face's vacuum level, with the substrate's own lines held where they are on the clean face, as spectra are aligned in practice. A measured spectrum counts from the sample's Fermi level, and so lies several eV lower, so it's the distances between the lines here, the substrate's included, that compare with one. A shift is this line less the other, so that a positive one is a higher binding energy. Its initial-state part is the change in the depth of the shell's Kohn–Sham level without a hole, and its final-state part is the rest, which is negative where the hole is better screened. Satellites, multiplets and vibrations are left out.", "method": "Plane-wave PAW DFT in VASP 6.6.1, in r²SCAN, HSE06 and PBEsol, all on that one structure, with a cutoff of 450 eV, real-space projectors, Gaussian smearing of 0.05 eV, a shifted 2×2 mesh, and the Coulomb kernel cut off across the vacuum. The PAW files are Ge_d, H, Hf_sv_GW, C and N_GW. Each energy is the difference of two self-consistent total energies, with and without the hole (ΔSCF). The hole is spherical and has no spin, and the rest of the core is frozen. The runs have no spin. The electron leaves the slab. Our own classical correction turns the thin slab, with a hole in every cell, into a thick solid with one hole. It treats the hole as a charge in a layered dielectric (after Komsa and Pasquarello, Phys. Rev. Lett. 110, 095505, 2013), whose permittivity is the slab's own answer to a field in r²SCAN. With a hole the bands' fillings are held, with few or no empty bands, so VASP's warnings of too few bands and of their order are expected. The energy is minimised until a step gains under 3 meV, or for at most 16 steps (twice, if those still gain over 30), in PBEsol from the ground state's orbitals, and then in each other functional from the last one's. That aims at the state which grows out of the ground state, though where the hole pulls an empty level down, electrons can drift into it. Ge's 3d shell is in the valence, so a hole in its 3p shell stands in for one in 3d. HSE06 took one point of that mesh, plus r²SCAN's change from there to the whole mesh. Charges are Bader's, from critic2, and count the hole's own. They're only a rough guide to a shift, since a hole makes its atom's basin swell, and the border between two atoms of one element moves easily. So a species' gain of Bader electrons overstates what the hole draws from the slab, most of all where its atom is bonded to the surface. A bond here is a distance within about 0.4 Å of the sum of two covalent radii.", "scale": "The calculation gives only differences, so each functional is made to match one measured line of each element, which no shift depends on: Hf 4f7/2 at 14.2 eV from the Fermi level in hafnium (as given by the X-Ray Data Booklet), with HSE06 made to match r²SCAN on HfCl4 gas instead; N 1s at 405.52 eV in NH3 gas (as given by Jana and Herbert, 2023); C 1s at 290.84 eV in CH4 gas (as given by Wang and Chong, 2025); Ge 3d5/2 at 36.85 eV in GeH4 gas (our estimate from the unresolved doublet's 36.9 eV in Perry and Jolly, 1973, on a later calibration). ", "known_errors": "Our lab check was on bare and ended faces of Si, Ge, diamond and SiC, small organic molecules on Si and Ge, and bare III–V faces. r²SCAN missed 31 measured shifts between two lines of one element in one sample by 0.12 eV on average, or 25% of their mean size (HSE06 by 0.12 eV and PBEsol by 0.14 eV), and by 0.6 at most, and had the right sign in 24 of the 25 of 0.2 eV or more. It missed 6 distances between lines of unlike elements by 0.17 eV on average, or 0.06% (HSE06 by 0.16 eV and PBEsol by 0.24 eV), and by 0.3 at most. In a change of those from one species or surface to another it missed by 0.23 eV, or 25% of the changes' mean size. That met our own marks. It had no case like this one, with such a species on this sort of substrate, so these values' errors may be larger. A transition metal's own line in a compound is less sure: r²SCAN missed 6 measured shifts of Ti, Cr, Fe and Co between gases by 0.45 eV on average, or 18% (HSE06 by 0.30 eV). The scale of Hf is set in a metallic crystal, and carries over to other materials less well. On such scales r²SCAN's binding energies of gases were off from measurements by -0.1 to +0.1 eV for Sn, -1.2 to -0.3 eV for Ti, -1.1 to -0.3 eV for Cr, +0.3 to +0.4 eV for Fe and +0.2 to +0.9 eV for Co (at most 0.3%), and no other element was tested. A distance between such a line and another element's has that error too, and shifts between like compounds should be surer. On the molecules by which we chose the PAW files, r²SCAN's shifts differed on average from those of all-electron PySCF, whose whole core relaxes, by 0.04 eV for Hf (2%; 3 molecules; 0.25 eV in the final-state part alone), 0.04 eV for N (1%; 8 molecules; 0.02 eV in the final-state part alone), 0.05 eV for C (1%; 10 molecules; 0.03 eV in the final-state part alone) and 0.04 eV for Ge (1%; 5 molecules; 0.10 eV in the final-state part alone). In tests on a few insulators and semiconductors, a line moved by 0.03 eV on average and 0.16 at most with the holes twice as far apart, at the same coverage (21 holes, in PBEsol); by 0.03 eV on average and 0.10 at most with a thicker slab (9 holes, in PBEsol); by 0.01 eV on average and 0.08 at most with a finer k-mesh (15 holes, in PBEsol); by 0.03 eV on average and 0.13 at most with a cutoff of 600 eV and exact projectors (9 holes, in r²SCAN). No shift of a surface species from a free molecule was checked against measurements, and such a one also has the error of the face's vacuum level. The lines are for this coverage, and include the field of the species in the other cells. In three PBEsol tests outside metals, a quarter of the coverage moved a line by 0.14 to 0.37 eV, or 14 to 27% of the species' change to the vacuum level. A line also depends on its structure: bonds 0.02 Å shorter moved one molecule's Hf 4f by 0.22 eV.", "substrate": {"about": "Its own lines are of a hole on one atom near the clean slab's middle, which is only 4 Å under its outermost atoms, moved by their initial-state shifts to the mean of that element's atoms there.", "binding_energy_eV": {"Ge 3d5/2": {"r²SCAN": 33.66, "HSE06": 33.71, "PBEsol": 33.7}}, "standard_deviation_of_those_atoms'_levels_in_r²SCAN_eV": {"Ge": 0.12}, "electronic_permittivity_in_the_slab's_middle_in_r²SCAN": 14.7, "change_of_the_vacuum_level_from_the_clean_face's_in_r²SCAN_eV": -0.86}, "lines": [{"line": "Hf 4f7/2", "atom": "Hf1", "which_is": "Hf in C6H18HfN3, bonded to 3 N, and to Ge of the surface", "atoms_like_it_with_itself": 1, "bond_lengths_ang": {"N": [2.0, 2.0, 2.0], "surface Ge": [2.78]}, "height_over_the_clean_face's_outermost_heavy_atom_ang": 2.9, "doubt": "Its energy was slow to settle, probably as electrons drifted into a level that the hole pulls down. So every functional's value may include some or all of that transfer, and a measured line may be split, or lie higher. ", "binding_energy_eV": {"r²SCAN": 20.04, "HSE06": 19.97, "PBEsol": 19.77}, "shifts": [{"from": "free Hf(NMe2)4's Hf bonded to 4 N", "eV": {"r²SCAN": -0.15, "HSE06": -0.22, "PBEsol": -0.15}, "initial-state_part_in_r²SCAN_eV": 1.33, "final-state_part_in_r²SCAN_eV": -1.48}], "in_r²SCAN": {"bader_charge_without_and_with_the_hole_e": [2.15, 2.0], "species'_gain_of_bader_electrons_with_the_hole": 0.44, "correction_for_the_hole's_images_already_included_eV": 2.88}}, {"line": "N 1s", "atom": "N2", "which_is": "N in C6H18HfN3, bonded to 2 C and Hf", "atoms_like_it_with_itself": 3, "bond_lengths_ang": {"C": [1.45, 1.45], "Hf": [2.0]}, "height_over_the_clean_face's_outermost_heavy_atom_ang": 3.5, "binding_energy_eV": {"r²SCAN": 402.94, "HSE06": 402.95, "PBEsol": 403.09}, "shifts": [{"from": "free Hf(NMe2)4's N bonded to 2 C and Hf", "eV": {"r²SCAN": -0.02, "HSE06": -0.05, "PBEsol": -0.04}, "initial-state_part_in_r²SCAN_eV": 1.27, "final-state_part_in_r²SCAN_eV": -1.29}], "in_r²SCAN": {"bader_charge_without_and_with_the_hole_e": [-1.29, -1.2], "species'_gain_of_bader_electrons_with_the_hole": 0.21, "correction_for_the_hole's_images_already_included_eV": 2.99}}, {"line": "C 1s", "atom": "C3", "which_is": "C in C6H18HfN3, bonded to 3 H and N", "atoms_like_it_with_itself": 6, "bond_lengths_ang": {"H": [1.09, 1.1, 1.1], "N": [1.44]}, "height_over_the_clean_face's_outermost_heavy_atom_ang": 4.9, "binding_energy_eV": {"r²SCAN": 290.9, "HSE06": 290.89, "PBEsol": 290.84}, "shifts": [{"from": "free Hf(NMe2)4's C bonded to 3 H and N (the mean of 8 such atoms, at 290.92 eV in r²SCAN, which lie from 290.85 to 290.98)", "eV": {"r²SCAN": -0.01, "HSE06": -0.05, "PBEsol": -0.05}, "initial-state_part_in_r²SCAN_eV": 0.97, "final-state_part_in_r²SCAN_eV": -0.98}], "in_r²SCAN": {"bader_charge_without_and_with_the_hole_e": [0.41, -0.74], "species'_gain_of_bader_electrons_with_the_hole": 0.16, "range_of_the_like_atoms'_initial-state_shifts_from_this_one_eV": [-0.1, 0.12], "correction_for_the_hole's_images_already_included_eV": 3.26}}, {"line": "Ge 3d5/2", "atom": "Ge4", "which_is": "surface Ge bonded to 3 Ge, and to Hf of the species", "atoms_like_it_with_itself": 1, "bond_lengths_ang": {"Ge": [2.47, 2.47, 2.52], "species Hf": [2.78]}, "height_over_the_clean_face's_outermost_heavy_atom_ang": 0.2, "binding_energy_eV": {"r²SCAN": 33.28, "HSE06": 33.37, "PBEsol": 33.35}, "shifts": [{"from": "the substrate's own line", "eV": {"r²SCAN": -0.38, "HSE06": -0.34, "PBEsol": -0.35}, "initial-state_part_in_r²SCAN_eV": -0.43, "final-state_part_in_r²SCAN_eV": 0.05}], "in_r²SCAN": {"bader_charge_without_and_with_the_hole_e": [-0.33, -0.58], "correction_for_the_hole's_images_already_included_eV": 2.44}}], "agreement_of_the_functionals": {"shifts_whose_sign_they_agree_on": 2, "shifts_whose_sign_they_disagree_on": 0, "other_shifts_within_0.1_eV_of_zero_in_one_or_more": 2, "their_mean_span": "0.04 eV, or 30% of the shifts' mean size"}, "clean_face's_top_atoms'_binding_energies_in_r²SCAN_eV": ["Ge bonded to H and 3 Ge, 0.0 Å deep: 33.81", "Ge bonded to 4 Ge, 1.3 Å deep: 33.65"], "structure": {"about": "In Å, with z along the outward normal. The atoms with lines are numbered, and the rest of the species and the slab's nearest atoms follow.", "cell_ang": [[11.313, 0.0, 0.0], [0.0, 11.313, 0.0], [0.0, 0.0, 26.0]], "atoms": ["Hf1 0.00 0.00 0.00", "N2 0.16 1.90 0.62", "C3 2.21 -1.08 2.06", "Ge4 0.79 -0.22 -2.65", "C 1.53 2.37 0.72", "C -0.80 2.89 1.05", "H 1.80 2.61 1.76", "H 2.24 1.61 0.36", "H 1.69 3.27 0.11", "H -1.81 2.50 0.96", "H -0.73 3.80 0.44", "H -0.63 3.17 2.10", "C -2.72 0.25 -0.70", "N -1.91 -0.53 0.21", "C -2.69 -1.42 1.05", "H -2.09 0.93 -1.30", "H -3.46 0.87 -0.19", "H -3.25 -0.39 -1.42", "H -2.03 -2.01 1.69", "H -3.38 -0.85 1.69", "H -3.30 -2.11 0.45", "C 0.86 -2.61 0.78", "N 1.16 -1.22 1.08", "H 0.07 -2.68 0.01", "H 1.73 -3.14 0.38", "H 0.50 -3.15 1.66", "H 2.40 -0.03 2.28", "H 1.95 -1.58 3.01", "H 3.15 -1.53 1.71", "H -2.34 -2.75 -1.42", "H 3.35 2.99 -1.44", "H 3.05 -2.42 -1.44", "H 8.62 3.31 -1.40", "Ge -0.97 -1.20 -4.09", "Ge 1.76 1.56 -4.07", "H 5.71 0.45 -1.41", "Ge 2.58 -1.99 -2.85", "H 0.14 -5.23 -1.41", "Ge 5.40 0.82 -2.87", "Ge 8.25 3.66 -2.86", "Ge -1.97 -3.08 -2.88", "Ge 7.30 1.77 -4.10"]}, "run_times": ["the ground state of a slab in VASP, in PBEsol and then r²SCAN, with its answer to a field (107 atoms): 1,882 s on 16 vCPUs (AMD EPYC).", "the ground state of a slab in VASP, in PBEsol and then r²SCAN and then HSE06 (107 atoms): 3,677 s on 16 vCPUs (AMD EPYC).", "a core hole of a slab in VASP, in PBEsol and then r²SCAN, 4 runs (107 atoms): 661 to 1,270 s each on 16 vCPUs (AMD EPYC, Intel Xeon).", "a core hole of a slab in VASP, in PBEsol and then r²SCAN and then HSE06, 4 runs (107 atoms): 1,535 to 3,565 s each on 16 vCPUs (AMD EPYC, Intel Xeon)."]}